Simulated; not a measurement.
{"compound": "Ca(C14H23)2(thf)", "formula": "C32H54CaO", "g_per_mol": 494.9, "ligands_with_charges_guessed_from_their_bond_lengths": {"C14H23": "CC(C)c1cc(C(C)C)c(C(C)C)[cH-]1, bound by 5 C in the start", "thf": "C1CCOC1, bound by 1 O in the start"}, "crystal": "This packing is hypothetical. The start is the measured structure of Sr(C14H23)2(thf) (at 293 K, Burkey and Hanusa, 1996, doi:10.1107/S0108270196007330; COD 2005496), with its Sr replaced by Ca. A real crystal of the compound, if there is one, may pack or join in another way, which would probably make it less volatile. As it's used here, it's in C2/c and is made of molecules, with 2 C32H54CaO in a primitive cell.", "method": "Plane-wave PAW DFT in VASP 6.6.1, at 520 eV, without spin–orbit coupling. rev-vdW-DF2 relaxed the crystal, with its cell and in its starting symmetry unless a mode at Γ proved clearly unstable, and the free molecule. r²SCAN-D4, r²SCAN+rVV10 and, in all but the dearest crystals, PBE0-D4 are single points on those structures. The compound is taken to stay this crystal and to evaporate whole: melting, other crystal forms, the loss of a ligand and decomposition weren't calculated, so a value doesn't show that it can be sublimed. Each molecule is in a cube that keeps it over 9 Å from its images, with a dipole correction. The crystal's k-mesh is 2×2×1 for its energies, in a primitive cell of 9.1×9.1×18.7 Å, and repeats over at least 10.5 Å for its relaxation. PBE0's exact exchange is cut off at 7 Å in both phases. No larger or smaller molecule was tried in the vapour. Every method shares rev-vdW-DF2's harmonic vibrations. The crystal has no thermal expansion or disorder, which overstates the entropy of sublimation and the pressure. The gas is ideal, with one conformer and any mirror image. Above its melting point the real pressure is the liquid's, which is lower. The vibrations come from finite differences, of 0.007 Å in the gas and 0.007 Å in the crystal, in a cell of 352 atoms at one k-point, with Phonopy and no dipole–dipole correction. Imaginary modes count as real, and none as under 8 cm⁻¹. By our own approximation, each group that can turn has a weak further spring, so that its entropy tends to a free rotor's and doesn't grow without limit.", "known_errors": ["In a check against measurements, rev-vdW-DF2 met our marks for enthalpies and temperatures, but missed our mark for changes between like compounds. They're mostly halides, carbonyls, cyclopentadienyls and β-diketonates, with no amide or alkoxide. Some vibrations, single points and gases' shapes were redone after its first scores.", "On 69 measured crystals the enthalpy's mean error was 13% in rev-vdW-DF2, 13% in r²SCAN-D4, 19% in r²SCAN+rVV10 and 11% in PBE0-D4, with biases of +8%, +3%, +17% and +3%. Part of that is the measurements', as two of one compound differ by 13% on average, in the 39 that have several. In rev-vdW-DF2 the change between 92 like pairs was off by 14 kJ/mol (81% of its mean size), with the right sign in 40 of the 53 changes of 10 kJ/mol or more.", "On 29, the kelvins at which a measured pressure is reached were off by 8%, 12%, 8% and 12%, in that order of methods, and the pressures by a mean 1.0, 1.6, 1.0 and 1.7 powers of ten. For the 16 metal-organics, hypothetical packings included, log10 of the calculated pressure over the measured one averaged +1.2, +1.9, +0.1 and +2.4, and 9 M(acac)3's entropies of sublimation were 12 to 20% too high, which r²SCAN+rVV10's high enthalpies offset.", "Hypothetical packings were off by 24% in 25 enthalpies and 15% in 6 temperatures, in rev-vdW-DF2. The worst temperature, ZrBr4's, was off by -44%.", "A second DFT program, our DFT code, repeated 44 early crystals' static energies on the same structures. It differed by a mean 1.5% in r²SCAN+rVV10, but was always lower in rev-vdW-DF2: by 4 to 7% for compounds with carbon, and by up to 18% for halides.", "In small crystals, 680 eV (six tested) or finer grids (five) moved the static energies by 0.6% at most. Another 3 Å on the least vacuum and the mesh's least repeat (eleven) moved them by up to 0.3%, or 2% in SbI3. A larger cell for the vibrations moved six crystals' entropies by up to 1.6%, and their lowest optical modes by up to 7%, but in 39 whose first cell had forces of over 0.04 eV/Å it moved the entropy by up to 6%, and in 17 of those a low mode by 10 to 58%. ", "For a random 30 early molecules of over 35 atoms, a longer search of the gas's shapes, from another seed, gained at most 0.6 kJ/mol (0.3% of the static energy). "], "spin": {"net_unpaired_electrons": "0", "about": "No other spin of the crystal's own molecule was calculated."}, "sublimation": [{"change": "Ca(C14H23)2(thf), crystal → Ca(C14H23)2(thf), gas", "static_energy_kJ_per_mol": {"rev-vdW-DF2": 176.2, "r²SCAN-D4": 152.5, "r²SCAN+rVV10": 180.0, "PBE0-D4": 145.0, "range": "35.0 kJ/mol, 21% of their mean size"}, "enthalpy_at_298_K_kJ_per_mol": {"rev-vdW-DF2": 171.6, "r²SCAN-D4": 148.0, "r²SCAN+rVV10": 175.5, "PBE0-D4": 140.4, "range": "35.1 kJ/mol, 22% of their mean size"}, "entropy_at_298_K_and_1_bar_J_per_mol_K": 269, "zero_point_change_kJ_per_mol": -4.7}], "vapour_pressure_over_the_crystal": {"°C": [25, 200, 250, 300], "log10_Pa": {"r²SCAN-D4": [-6.9, 2.7, 4.2, 5.4], "r²SCAN+rVV10": [-11.7, -0.4, 1.4, 2.9], "PBE0-D4": [-5.5, 3.5, 4.9, 6.1]}, "K_at_which_it_is_133_Pa_(1_Torr)": {"rev-vdW-DF2": 533, "r²SCAN-D4": 458, "r²SCAN+rVV10": 545, "PBE0-D4": 434, "range": "111 K, 23% of their mean size"}}, "parts_of_the_first_static_energy_kJ_per_mol": {"parting_the_rigid_molecules_in_rev-vdW-DF2": 183.8, "their_relaxing_in_the_gas_in_rev-vdW-DF2": -7.6, "the_D4_term_of_r²SCAN-D4": 102.6, "the_D4_term_of_PBE0-D4": 160.3}, "in_rev-vdW-DF2": {"mean_bonds_Å": {"relaxed_crystal": {"Ca–O": 2.444, "Ca–C": 2.697}, "gas": {"Ca–O": 2.449, "Ca–C": 2.675}}, "crystal": {"density_g_per_cm3": 1.108, "short_contacts_between_molecules_Å": {"H···H": 2.08, "C···H": 2.91, "C···C": 3.68}, "lowest_optical_modes_at_Γ_cm-1": "18i 9i 24 28 31 31 41 43 45 50 52 53", "space_group": "C2/c", "hall_symbol": "-C 2yc", "cell_Å_and_degrees": [13.346, 12.441, 18.668, 90.0, 106.885, 90.0], "fractional_sites": "Ca 0.0000 0.1324 0.2500; O 0.0000 0.9359 0.2500; C 0.6745 0.6393 0.4165; C 0.8538 0.6760 0.4044; C 0.9923 0.4096 0.1159; C 0.1444 0.3603 0.0683; C 0.5866 0.4663 0.0983; C 0.7488 0.5630 0.0917; C 0.0901 0.8680 0.2863; C 0.0485 0.7536 0.2844; C 0.7381 0.7084 0.3770; C 0.0594 0.3170 0.1015; C 0.6386 0.5768 0.1006; C 0.1385 0.2863 0.2459; C 0.6970 0.6133 0.2457; C 0.1947 0.2030 0.2927; C 0.1070 0.2495 0.1703; C 0.6433 0.6417 0.1701; H 0.6810 0.5533 0.4040; H 0.7030 0.6487 0.4779; H 0.0906 0.1618 0.3995; H 0.8650 0.5936 0.3867; H 0.9021 0.7301 0.3815; H 0.8832 0.6790 0.4660; H 0.0386 0.4641 0.1598; H 0.9604 0.4579 0.0648; H 0.9263 0.3797 0.1343; H 0.1925 0.2950 0.0559; H 0.1092 0.4052 0.0160; H 0.1968 0.4154 0.1084; H 0.0061 0.9731 0.1026; H 0.5825 0.4241 0.0455; H 0.6319 0.4153 0.1447; H 0.7990 0.5173 0.1394; H 0.7463 0.5191 0.0399; H 0.7868 0.6412 0.0901; H 0.6486 0.3750 0.2553; H 0.6244 0.3985 0.3436; H 0.1079 0.6946 0.2799; H 0.0262 0.7360 0.3356; H 0.2317 0.2931 0.3935; H 0.0080 0.2648 0.0580; H 0.0914 0.1228 0.0517; H 0.1235 0.3660 0.2649; H 0.7362 0.5367 0.2639"}, "gas": {"Ca(C14H23)2(thf)": {"search": "The learned potential OrbMol-v2 relaxed 48 shaken starts, with any groups turned, and no other isomer tried. DFT relaxed the shape that it has in the crystal's start, and the potential's lowest. They ended within 0.3 kJ/mol.", "ligand_atoms_at_bonding_distance": "Ca has 10 C and 1 O", "dipole_D": 5.73, "symmetry_within_0.3_Å": {"symmetry_number": 2, "is_chiral": true}, "lowest_modes_cm-1": "17 25 36 41 42 48 54 55 60 71 73 77", "structure_Å": "Ca -0.018 -0.002 -0.002; O -2.436 -0.312 -0.234; C -0.556 3.014 1.551; C -0.110 2.727 4.016; C 0.515 -3.019 -1.555; C 1.328 -2.571 -3.900; C 3.592 -1.962 1.005; C 2.865 -2.792 3.263; C -1.953 -2.957 1.803; C -1.028 -2.825 4.137; C 3.111 2.820 -0.362; C 2.635 3.496 -2.735; C -2.257 2.418 -2.207; C -0.908 2.577 -4.323; C -3.454 0.339 0.585; C -3.087 -1.177 -1.212; C -4.774 0.093 -0.132; C -4.537 -1.286 -0.761; C 0.365 2.368 2.601; C 1.424 -2.139 -2.429; C 2.386 -2.342 1.869; C -0.690 -2.710 2.640; C 2.032 2.908 -1.445; C -0.839 2.514 -2.787; C 1.656 0.167 2.042; C -0.546 -0.094 2.594; C 1.997 0.301 -1.691; C -0.057 0.017 -2.652; C 0.483 0.872 2.418; C 1.129 -0.666 -2.263; C 1.369 -1.229 2.000; C -0.005 -1.392 2.350; C 1.368 1.579 -1.737; C 0.087 1.403 -2.342; H -1.588 2.642 1.666; H -0.587 4.111 1.654; H -0.216 2.798 0.521; H -1.123 2.332 4.198; H 0.557 2.292 4.775; H -0.142 3.820 4.162; H -0.538 -2.914 -1.870; H 0.778 -4.087 -1.636; H 0.591 -2.750 -0.485; H 0.300 -2.437 -4.277; H 1.995 -1.965 -4.530; H 1.598 -3.633 -4.023; H 4.140 -1.112 1.445; H 4.296 -2.806 0.929; H 3.287 -1.675 -0.011; H 2.025 -3.123 3.890; H 3.586 -3.622 3.186; H 3.358 -1.952 3.780; H -1.727 -2.953 0.726; H -2.405 -3.933 2.050; H -2.710 -2.180 1.999; H -1.777 -2.067 4.421; H -1.439 -3.819 4.379; H -0.137 -2.655 4.760; H 3.926 2.145 -0.671; H 3.555 3.811 -0.176; H 2.703 2.442 0.586; H 1.871 3.621 -3.517; H 3.099 4.478 -2.545; H 3.410 2.819 -3.131; H -2.242 2.444 -1.106; H -2.883 3.256 -2.557; H -2.746 1.482 -2.522; H -1.378 1.663 -4.723; H -1.502 3.442 -4.661; H 0.097 2.650 -4.764; H -3.438 -0.119 1.588; H -3.190 1.403 0.674; H -3.000 -0.705 -2.205; H -2.554 -2.139 -1.224; H -5.630 0.117 0.557; H -4.935 0.851 -0.915; H -5.215 -1.505 -1.597; H -4.647 -2.079 -0.004; H 1.376 2.794 2.465; H 2.466 -2.302 -2.097; H 1.900 -3.215 1.392; H 0.023 -3.518 2.396; H 1.262 3.620 -1.089; H -0.408 3.469 -2.433; H 2.627 0.622 1.850; H -1.561 0.115 2.936; H 2.998 0.098 -1.311; H -0.905 -0.431 -3.173"}}}, "run_times": ["r²SCAN single point on a molecule, to choose its spin, in VASP (88 atoms): 79 s on 32 vCPUs (AMD EPYC).", "rev-vdW-DF2 relaxation of a crystal and its cell in VASP (176 atoms): 2,353 s on 16 vCPUs (AMD EPYC).", "rev-vdW-DF2 force constants of a crystal by finite differences in VASP, 19 runs (352 atoms): 1,833 to 3,572 s each on 32 vCPUs (AMD EPYC, Intel Xeon).", "phonons and free energies from the force constants, in Phonopy (176 atoms): 8 s on 4 vCPUs (Intel Xeon).", "single points on a crystal, up to r²SCAN+rVV10, in VASP (176 atoms): 730 s on 16 vCPUs (AMD EPYC).", "single points on a crystal, up to PBE0, in VASP (176 atoms): 4,519 s on 16 vCPUs (Intel Xeon).", "rev-vdW-DF2 single point on a molecule in its crystal's shape, in VASP (88 atoms): 168 s on 32 vCPUs (Intel Xeon).", "a search of a molecule's shapes, with the learned potential OrbMol-v2 (88 atoms): 835 s on 8 vCPUs (Intel Xeon).", "rev-vdW-DF2 relaxation of a molecule in VASP, 2 runs (88 atoms): 943 to 1,385 s each on 32 vCPUs (AMD EPYC).", "rev-vdW-DF2 force constants of a molecule by finite differences in VASP, 13 runs (88 atoms): 1,441 to 2,277 s each on 32 vCPUs (AMD EPYC, Intel Xeon).", "single points on a molecule, up to r²SCAN+rVV10, in VASP (88 atoms): 501 s on 32 vCPUs (AMD EPYC).", "single points on a molecule, up to PBE0, in VASP (88 atoms): 559 s on 32 vCPUs (AMD EPYC)."]}